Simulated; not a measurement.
{"formula": "Ni2Fe3Sn(PO4)6", "space_group": "R3", "property": "relaxed structure and formation energy", "method": {"name": "r²SCAN+U (U = 2.4 eV on Ni and 2.5 eV on Fe)", "program": "dft", "known_error": "On oxides and halides with a U in our tests, it missed measured formation enthalpies by 0.03 eV per atom and volumes by 1% on average. Its competing phases and elements may have used any of our builds. Put on one zero, their energies agreed within 0.13 meV per atom in nine of ten, but about one magnetic run in fifty ended in another state."}, "notes": ["A learned potential took the relaxation's first steps, and DFT finished it. No distortion of lower symmetry was looked for, except any that an order of spins or orbitals brings, so the crystal may be unstable against one.", "The values with spin–orbit coupling rest on a further run, with no atom moved and the spins started along c. All the others leave it out.", "The hull is built from a list of measured and predicted phases of these elements, in the same method. Most of those were relaxed by a learned potential and then loosely by DFT, which in a few left the potential's cell as it was.", "The energies of the metals with a U, and of O₂, F₂ and Cl₂, each have a shift that is fitted to measured formation enthalpies.", "The states at the Fermi level are averaged over about 0.1 eV.", "A label such as Ni1 counts that element's sites, in the structure's order.", "The formation energy is relative to Ni's fitted energy, Fe's fitted energy, grey Sn, black P (measured enthalpies usually start from red P or else from white P, which lies higher) and O₂'s fitted energy.", "r²SCAN+U can choose the wrong magnetic order, or give one to a crystal that really has none."], "caution": "Some of these results are doubtful; see the notes after them.", "structure": {"cell": {"a": 8.578, "c": 20.529}, "sites": [["Ni", "3a", 0, 0, 0], ["Ni", "3a", 0, 0, 0.4958], ["Fe", "3a", 0, 0, 0.1415], ["Fe", "3a", 0, 0, 0.3516], ["Fe", "3a", 0, 0, 0.6403], ["Sn", "3a", 0, 0, 0.8541], ["P", "9b", 0.0044, 0.2975, 0.2465], ["P", "9b", 0.0345, 0.6674, 0.4123], ["O", "9b", 0.0057, 0.7993, 0.8083], ["O", "9b", 0.0111, 0.8333, 0.4211], ["O", "9b", 0.0152, 0.2042, 0.3073], ["O", "9b", 0.0171, 0.1836, 0.9231], ["O", "9b", 0.1384, 0.4657, 0.8516], ["O", "9b", 0.1422, 0.675, 0.3527], ["O", "9b", 0.168, 0.6813, 0.7377], ["O", "9b", 0.1676, 0.4883, 0.2372]], "relaxed_in": "r²SCAN+U (U = 2.4 eV on Ni and 2.5 eV on Fe)", "before_relaxation": {"source": "a calculated one from the Materials Project", "space_group": "R3", "cell": {"a": 8.656, "c": 20.772}, "sites": [["Ni", "3a", 0, 0, 0], ["Ni", "3a", 0, 0, 0.4958], ["Fe", "3a", 0, 0, 0.142], ["Fe", "3a", 0, 0, 0.351], ["Fe", "3a", 0, 0, 0.6404], ["Sn", "3a", 0, 0, 0.8526], ["P", "9b", 0.0047, 0.297, 0.2464], ["P", "9b", 0.0337, 0.6675, 0.412], ["O", "9b", 0.0057, 0.7966, 0.8083], ["O", "9b", 0.0096, 0.8327, 0.4206], ["O", "9b", 0.012, 0.2039, 0.3073], ["O", "9b", 0.0139, 0.1821, 0.9229], ["O", "9b", 0.139, 0.4649, 0.852], ["O", "9b", 0.1402, 0.6735, 0.353], ["O", "9b", 0.1667, 0.6785, 0.7378], ["O", "9b", 0.1684, 0.4875, 0.2374]]}}, "values": {"formation_energy_eV_per_atom": -2.104, "energy_above_hull_meV_per_atom": 46, "band_gap_eV": 0.0, "states_at_fermi_level_per_eV_per_atom": 0.27, "unenhanced_sommerfeld_coefficient_mJ_per_K2_per_mol_of_atoms": 0.63, "density_g_per_cm3": 3.71, "volume_Å3_per_atom": 12.11, "magnetic_order": "ferromagnetic", "kind_of_order_is_decided_in_this_method": false, "net_moment_μB_per_formula_unit": 18.55, "formation_energy_with_spin_orbit_eV_per_atom": -2.103, "band_gap_with_spin_orbit_eV": 0.0, "states_at_fermi_level_with_spin_orbit_per_eV_per_atom": 0.27, "dimensions_of_bonding": 3, "is_polar": true, "nearest_neighbours_Å": {"P–O": 1.51, "Fe–O": 1.92, "Sn–O": 1.98, "Ni–O": 2.08}, "neighbours": {"Ni1 and Ni2": "6 O at 2.08 to 2.18 Å", "Fe1, Fe2 and Fe3": "6 O at 1.92 to 2.07 Å [FeO₆ octahedron, angles 77 to 100°]", "Sn": "6 O (3 at 1.98 and 3 at 2.07 Å) [SnO₆ octahedron, angles 78 to 99°]", "P1 and P2": "4 O at 1.51 to 1.57 Å", "O1": "1 P at 1.53 Å and 1 Sn at 1.98 Å (P–O–Sn 151°)", "O2, O7 and O8": "1 P at 1.54 to 1.55 Å, 1 Fe at 2.06 to 2.07 Å and 1 Ni at 2.08 to 2.13 Å", "O3, O5 and O6": "1 P at 1.51 to 1.52 Å and 1 Fe at 1.92 Å (P–O–Fe 151 to 155°)", "O4": "1 P at 1.57 Å, 1 Sn at 2.07 Å and 1 Ni at 2.18 Å"}, "shortest_distances_of_other_pairs_Å": {"Ni–Fe": 2.9, "Ni–Sn": 3.0}, "lowest_mixture_of_other_formulas": [{"formula": "Ni3Fe4(PO4)6", "space_group": "P-1", "share_of_atoms": 0.685, "formation_energy_eV_per_atom": -2.129, "structure_is_from": "the Materials Project"}, {"formula": "SnP2O7", "space_group": "P-1", "share_of_atoms": 0.232, "formation_energy_eV_per_atom": -2.341, "structure_is_from": "the Materials Project"}, {"formula": "FePO4", "space_group": "P-1", "share_of_atoms": 0.056, "formation_energy_eV_per_atom": -2.197, "structure_is_from": "the Materials Project"}, {"formula": "SnO2", "space_group": "P4_2/mnm", "share_of_atoms": 0.014, "formation_energy_eV_per_atom": -1.968, "structure_is_from": "the Materials Project"}, {"formula": "O2", "share_of_atoms": 0.014}], "energy_above_that_mixture_meV_per_atom": 46}, "notes_on_the_results": {"notes": ["Through its 6 O, Ni1 shares faces with 1 Fe and 1 Sn, and corners with 6 P. Through its 6 O, Ni2 shares faces with 2 Fe, and corners with 6 P. Through its 6 O, each Fe shares a face with 1 Ni, and corners with 6 P. Through its 6 O, Sn shares a face with 1 Ni, and corners with 6 P. Through its 4 O, each P shares corners with 2 Ni, 3 Fe and 1 Sn.", "The FePO₄ in the mixture lies 17 meV per atom below a measured form, which is in space group P3_121 (COD 1518115).", "No other structure of this formula was found to lie lower.", "The magnetic order is undecided, since the lowest states are too close to rank with confidence.", "Occupations of the d shells' natural orbitals, out of 1 for each spin, with U = 2.5 eV on Fe and 2.4 eV on Ni: Ni1, majority 1.00 × 5 and minority 1.00 × 2, 0.99, 0.11 × 2; Ni2, majority 1.00 × 3, 0.99 × 2 and minority 1.00 × 2, 0.99, 0.11 × 2; Fe1, majority 1.00, 0.99 × 2, 0.98 × 2 and minority 0.22 × 2, 0.11 × 2, 0.07; Fe2, majority 1.00, 0.99 × 2, 0.98 × 2 and minority 0.22 × 2, 0.11 × 2, 0.07. Other sites are left out.", "The electrons with a U may settle in several states, and this is the lowest that a search found in this cell.", "Its Fermi level lies about 0.1 eV below a gap of about 2.6 eV, with 1 hole between them for every 36 atoms. A functional without exact exchange, or a high symmetry, can spread out a carrier that the real crystal traps.", "The crystal comes out as a metal with its U, which suits insulators: a U favours moments, and an order of charges or orbitals that would open a gap can be missed."]}, "run_times": {"relaxation_and_ground_state": ["The learned potential PET-OMat, first guess at the structure, which DFT may not use (36 atoms): 16 s on 4 vCPUs (AMD EPYC).", "r²SCAN+U single point, 50 runs (spin-polarised): from 14 s (36 atoms, 3×3×3 k-mesh) to 98 s (72 atoms, 108 k-points) on 16 vCPUs (AMD EPYC), summing to 37 min.", "r²SCAN+U single point, 2 runs (36 atoms, 16 k-points, spin-polarised, light settings): 23 to 36 s each on 4 vCPUs.", "r²SCAN+U search for the lowest filling of the orbitals, 2 runs (36 atoms, 9 k-points, spin-polarised, light settings): 49 s to 5.4 min each on 4 vCPUs (AMD EPYC).", "r²SCAN+U relaxation, 7 runs (spin-polarised): from 61 s (36 atoms, 98 k-points, 6 steps) to 92 s (72 atoms, 49 k-points, 6 steps) on 16 vCPUs (AMD EPYC), summing to 8.8 min.", "r²SCAN+U single point (36 atoms, 4×4×4 k-mesh, light settings): 43 s on 16 vCPUs (AMD EPYC).", "r²SCAN+U single point with band energies, 2 runs (36 atoms, 6×6×6 k-mesh, spin-polarised): 77 s (bands at 10 k-points) and 2.2 min (bands at 90 k-points) on 16 vCPUs (AMD EPYC).", "r²SCAN+U single point with density of states (36 atoms, 50 k-points, 400-point k-mesh for the density of states, spin-polarised): 77 s on 16 vCPUs (AMD EPYC).", "r²SCAN+U+SOC single point with density of states (36 atoms, 50 k-points, 400-point k-mesh for the density of states): 3.6 min on 16 vCPUs (AMD EPYC).", "Together these used 15 vCPU-hours."]}}